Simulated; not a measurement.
{"formula": "Mg2Ni6C", "space_group": "Fm-3m", "property": "band gap", "method": {"name": "HSE06, without phonons or spin–orbit coupling", "program": "dft", "known_error": "In our tests HSE06 closed several narrow gaps, of up to 0.3 eV, and an optical one of 0.75 eV. A zero can also be false where the real crystal has a lower symmetry."}, "structure": {"cell": {"a": 7.336}, "sites": [["Mg", "8c", 0.25, 0.25, 0.25], ["Ni", "24e", 0.2564, 0, 0], ["C", "4a", 0, 0, 0]], "relaxed_in": "r²SCAN", "starting_structure": "a calculated one from the Alexandria database"}, "values": {"band_gap_eV": 0.0}, "ground_state": {"method": "r²SCAN", "program": "dft", "energy_above_hull_meV_per_atom": 0, "band_gap_eV": 0.0, "magnetic_order": "none"}, "run_times": {"this_property": ["HSE06 single point with band energies (9 atoms, 6×6×6 k-mesh, bands at 4 k-points): 20 s on 16 vCPUs (AMD EPYC)."]}}